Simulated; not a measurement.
{"formula": "La2AgAuSn2", "space_group": "P3m1", "property": "Mössbauer parameters", "of": {"nucleus": "197Au"}, "method": {"name": "r²SCAN", "program": "dft", "known_error": "Those of linear gold(I) were 11 to 38% too small, and those of square-planar gold(III) up to 1.9 mm/s off, most of all where the measured one is near zero."}, "notes": ["Spin–orbit coupling is left out, which can move the gradients at and beside Au and Sn. In our tests it moved some heavy elements' by next to nothing, and Bi's in Bi₂Se₃ by over half.", "The line was fitted to shifts from −1.47 to +2.45 mm/s, so one outside that range may be further off."], "structure": {"cell": {"a": 4.791, "c": 8.016}, "sites": [["La", "1a", 0, 0, 0], ["La", "1a", 0, 0, 0.4965], ["Ag", "1b", "1/3", "2/3", 0.7061], ["Au", "1c", "2/3", "1/3", 0.2026], ["Sn", "1b", "1/3", "2/3", 0.2776], ["Sn", "1c", "2/3", "1/3", 0.7755]], "relaxed_in": "r²SCAN", "starting_structure": "a calculated one from the Open Quantum Materials Database"}, "values": {"sites": {"Au": {"isomer_shift_mm_per_s": null, "quadrupole_splitting_mm_per_s": 1.94, "Vzz_1e21_V_per_m2": 18.3, "asymmetry": 0, "Vzz_axis": "along c"}}}, "ground_state": {"method": "r²SCAN", "program": "dft", "energy_above_hull_meV_per_atom": 1, "magnetic_order": "none"}, "notes_on_the_results": {"notes": ["The parameters are for atoms at rest. Velocities are for the γ ray of 77.3 keV. The splitting has the sign of eQVzz, for the ground level's tabulated quadrupole moment Q of +547 mb (Stone, IAEA, INDC(NDS)-0833, 2021).", "At Au the isomer shift comes out as +3.17 mm/s.", "By Löwdin's projections in the DFT code, Au's d orbitals hold 9.60 electrons, and dxy + dx²−y² − (dxz + dyz)/2 − dz² is −0.07, with z along the axis of Vzz. These counts move charge from anions to cations, so they compare only between sites with like neighbours, and to about 0.03 electron. A positive imbalance makes Vzz more positive, but uneven p orbitals, which aren't counted, often outweigh it.", "The isomer shift is against a source in Pt, from the density at the nucleus by a straight line that is fitted to the measured shifts of 12 sites. It misses those by nearly a fifth of their range, so the shift isn't given as a value."]}, "run_times": {"this_property": ["r²SCAN single point with electric field gradients (6 atoms, 2,890 k-points): 2.4 min on 4 vCPUs (Intel Xeon).", "r²SCAN single point with electric field gradients on a coarser k-mesh as a check (6 atoms, 1,352 k-points): 34 s on 4 vCPUs (Intel Xeon).", "r²SCAN single point (6 atoms, 648 k-points): 35 s on 4 vCPUs (AMD EPYC).", "Together these used 14 vCPU-minutes."]}}